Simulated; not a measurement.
{"formula": "NbAl3", "space_group": "I4/mmm", "property": "relaxed structure and ground state", "method": {"name": "vdW-DF3-opt2", "program": "VASP 6.6.1", "in_general": "The crystal is relaxed with density functional theory in VASP, a plane-wave PAW code, using vdW-DF3-opt2, a nonlocal van der Waals functional, with spin. DFT starts from a learned potential's guess (PET-MAD or PET-OMat) where that lies near the starting structure, and from the starting structure too where the guess goes far. A few collinear magnetic orders are tried wherever a moment survives, and the relaxation keeps the starting symmetry unless such an order lowers it. All this is at 0 K, for perfectly ordered crystals, without zero-point energy, spin–orbit coupling or a Hubbard U. VASP gives the energies, forces and stresses, and our own optimiser moves the atoms and the cell, with the stress corrected for the finite cutoff."}, "structure": {"cell": {"a": 3.836, "c": 8.605}, "sites": [["Nb", "2a", 0, 0, 0], ["Al", "2b", 0, 0, 0.5], ["Al", "4d", 0, 0.5, 0.25]], "relaxed_in": "vdW-DF3-opt2", "starting_structure": "a calculated one from the Materials Project", "before_relaxation": {"space_group": "I4/mmm", "cell": {"a": 3.834, "c": 8.585}, "sites": [["Nb", "2a", 0, 0, 0], ["Al", "2b", 0, 0, 0.5], ["Al", "4d", 0, 0.5, 0.25]]}}, "values": {"volume_Å3_per_atom": 15.83, "density_g_per_cm3": 4.56, "formation_energy_eV_per_atom": -0.424, "band_gap_eV": 0.0, "magnetic_order": "none"}, "notes_on_the_results": {"notes": ["Relaxed NbAl₃: space group I4/mmm, 4 atoms in the primitive cell, 15.83 Å³ per atom, 4.56 g/cm³", "Neighbours: Nb has 12 Al (4 at 2.71 and 8 at 2.88 Å) [cuboctahedron]. Al1 has 4 Nb at 2.71 Å and 8 Al at 2.88 Å [cuboctahedron]. Al2 has 8 Al (4 at 2.71 and 4 at 2.88 Å) and 4 Nb at 2.88 Å [cuboctahedron]. The shortest Nb–Nb distance is 3.84 Å.", "Formation energy: −0.424 eV per atom, from bcc Nb (space group Im-3m) and fcc Al (space group Fm-3m).", "Magnetism: no moments survive from a start with parallel spins.", "Band gap (vdW-DF3-opt2): none, as the valence and conduction bands overlap, by at least 0.32 eV. The density of states at the Fermi level, averaged over about 0.1 eV, is 0.15 per eV per atom."]}, "run_times": {"this_calculation": ["VASP, vdW-DF3-opt2 single point (4 atoms, 75 k-points, spin-polarised, light settings): 19 s on 16 vCPUs (AMD EPYC).", "The learned potential PET-OMat, finite-difference Hessian to precondition DFT's relaxation, 2 runs (4 atoms): 9 to 11 s each on 4 vCPUs (AMD EPYC).", "VASP, vdW-DF3-opt2 relaxation, 2 runs (4 atoms, 3 steps): 41 s (288 k-points) and 1.7 min (2,025 k-points) on 16 vCPUs.", "VASP, vdW-DF3-opt2 single point with band energies (4 atoms, 800 k-points, bands at 743 k-points): 71 s on 16 vCPUs (AMD EPYC).", "Together these used 64 vCPU-minutes."]}}